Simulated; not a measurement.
{"subject": "γ-InSe with P on 6.25% of the Se sites (1.1×10²¹ cm⁻³)", "series": ["Dopants on 6.25% of the Se sites of γ-InSe (1.1×10²¹ cm⁻³)", "P on Se in γ-InSe"], "host": {"name": "γ-InSe", "space_group": "R3m", "conventional_vectors_ang": {"a": [4.019, 0.0, 0.0], "b": [-2.01, 3.481, 0.0], "c": [0.0, 0.0, 25.252]}, "about": "Its lattice was relaxed beforehand in our DFT code, with r²SCAN+rVV10. It's the bulk layered crystal, and not a monolayer. Where the cell has several layers, only one holds a dopant.", "conduction_edge_at": "Z", "valence_edge_at": "Z"}, "cell": {"about": "One neutral dopant in a periodic cell with the undoped lattice, so the dopants form an ordered array, all of them substitutional, with no pairs, clusters or compensating defects. It doesn't show whether so much can be dissolved, or how much of it would be active in a real sample. In particular, one neutral dopant can't form a negative DX centre by taking another's electron.", "formula": "In16Se15P", "nearest_dopants_apart_ang": 8.0, "vectors_ang": [[-8.038, 0.0, 0.0], [-4.019, -6.961, 0.0], [0.0, -4.641, 16.835]]}, "structure": {"method": "r²SCAN+rVV10 in VASP 6.6.1 (our patched build), on a k-mesh of 4×4×4, shifted off Γ, with our own optimiser. PBEsol first relaxed 12 starts with no symmetry in a cell of 64 atoms: the dopant on each of the 2 distinct sites, and on the best one or two, with its neighbours moved out or in, with a bond broken in either of two ways, and shaken. r²SCAN+rVV10 then relaxed the lowest few there, each with the symmetry that it nearly had, and the best once more with no symmetry and a bond stretched. The lowest, and up to three others that might be lower at this concentration, were then relaxed in this cell. A form with less symmetry is taken only if it's lower by about 0.03 eV. In r²SCAN+rVV10, a dopant whose valence differs from the replaced atom's began with a moment, and unless one is given lost it, or was lower without it. A hybrid's own relaxation, which wasn't run, might trap a carrier that this leaves free.", "site": "Se 3a, beside 3 In (in its layer's lower half, along z)", "point_group": "3m", "keeps_the_site's_symmetry": true, "dopant's_move_ang": 0.02, "bonds_ang": ["In 2.505", "In 2.505", "In 2.505"], "the_replaced_atom's_bonds_ang": ["In 2.645", "In 2.645", "In 2.645"], "atoms_near_the_dopant_ang": ["P 0.000 0.000 0.000", "In -1.919 1.108 1.168", "In 0.000 -2.216 1.168", "In 1.919 1.108 1.168", "Se -2.003 -1.156 -3.090", "Se 0.000 2.312 -3.090", "Se 2.003 -1.156 -3.090"], "other_forms": [{"energy_over_it_eV": 0.01, "site": "Se 3a, beside 3 In (in its layer's upper half, along z)", "point_group": "3m", "keeps_the_site's_symmetry": true, "dopant's_move_ang": 0.03, "bonds_ang": ["In 2.506", "In 2.506", "In 2.506"]}], "notes": ["Another site or form lies close, and the other methods might prefer it."]}, "lattice_strain": {"method": "r²SCAN+rVV10 in VASP 6.6.1 (our patched build): the doped cell's stress, less the undoped cell's and corrected for the plane waves' cutoff and the forces left on its atoms, over the host's stiffness. This is the strain that would free the cell, to first order, averaged over the dopant's orientations. It includes the free carriers' own effect. The bands below are at the undoped lattice, and the gap's further change is the undoped host's under this strain, in r²SCAN+rVV10.", "known_error": "Against measured lattices, for 17 dopants in Si, Ge, diamond, GaAs, GaSb and two oxides, the median error in the strain over the dopants' density was 0.25 Å³, or 9%, with every sign right, which passed our check. In those oxides, Nb's in SrTiO₃ was 1% too large, and Sn's in In₂O₃ 37% too small. It has no layered host.", "mean_linear_strain_percent": -0.396, "by_axis_percent": {"across c": 0.544, "along c": -2.277}, "linear_strain_over_the_dopants'_density_ang3": -3.73, "gap's_further_change_eV": -0.207}, "bands": {"method": "Each method is a self-consistent run in VASP 6.6.1 (our patched build) on the structure above, with a Gaussian smearing of 0.08 eV and no spin–orbit coupling. Our own script unfolds its orbitals by projecting them on the host's Bloch states. A doped cell's band edge is where most of the weight of the host's edge state has gone, so the dopant's own states may lie in the gap beyond it. Where the dopant splits degenerate states, an edge or valley is the mean of those that fold onto one k-point of the cell. Changes are from the same cell with no dopant, and an edge's own shift is against the mean potential at the cores of the host's atoms beyond the dopant's neighbours. A share on an atom is that of the weight within all the atoms' spheres. Carriers count as free where over half of their orbital (or 35%, if that gives a whole number of them) lies on the host's few states nearest the edge, or nearly all on its nearest dozen, and the edge itself holds some. Two filled orbitals that share one such state evenly count as one. The plane waves reach 330 eV, with the PAW files In_d_GW, P_GW and Se_GW. The undoped host's Fermi surface for that many carriers comes from fine k-meshes of its primitive cell, in the same method, at 0 K, and gives the rigid bands' values. The unfolded band's shift and slope at 4 pairs of k-points then give the values with the dopant, and those with the same carriers in a uniform background in its place. Those points lie away from the array's Bragg planes, on HSE06's surface for the nearest of 0.5, 1, 2 or 3 carriers in the cell. An ordered array also slows an orbital just by mixing in the host's states that it folds nearby, as a random alloy wouldn't. So the slope is divided by that which the same mixture of up to 14 of the nearest would have in the rigid bands. The Fermi level and the edges keep the array's repulsion between those states, except among nearly level ones, whose mean is taken. The optical mass is ne²/ε₀ωp², with ωp unscreened, so a measured plasma edge lies lower by about √ε∞. It has no enhancement by phonons. None of these functionals has the carriers' dynamical screening, which narrows a real doped crystal's gap, and only the hybrid has part of their exchange. The absorption edge is the lowest vertical transition that the carriers don't block, whether or not it's allowed, with no excitons or band tails. The band that holds no carriers is taken to shift as its edge does. The array folds host states near the valence edge onto each other, and the dopant's self-consistent potential mixes them. The scattering potential is the root-mean-square matrix element between those that first become nearly level, about 0.61 eV from the edge and 0.37 Å⁻¹ apart, times the cell's volume. Where a second band is nearly level at the same wavevector, the mean includes the element with it too, which may be zero by symmetry. In the Born approximation the rate of scattering between them goes as its square. It isn't a mobility, and says nothing of scattering between other states. It's left out where the dopant mixes them strongly with further levels. Levels are from the doped cell's valence edge, and their ranges are over the k-points that were run. The dopant's own are the states with over a quarter of their weight on it, within the energies that were looked at.", "known_error": "The masses missed our check against measured plasma energies: for 10 pairs of host and dopant, HSE06's median error was 32%, and the meta-GGAs' 19 to 34%. In HSE06, Mo in In₂O₃ got no mass, and counts as a miss. P in Ge was within 1%, Sn in In₂O₃ about 10% too light, C in GaAs 45% too heavy, and Nb in SrTiO₃ 65% too light. Two labs' masses for Al in ZnO themselves differ by a factor of 1.8. The rise of the absorption edge, or of the Fermi level over the valence edge, missed our check: for 10 donors in oxides and GaN, HSE06's was always above the measured one, by a median of 0.24 eV, or 82%, and the meta-GGAs' by 0.23 to 0.29 eV. It had the right order in 39 of the 41 pairs of one lab's samples that differ by over 0.05 eV. The gap's narrowing by carriers missed our check: for Si in β-Ga₂O₃ and Zn in GaAs, HSE06 gave only about 12% of that inferred from measurements, and the meta-GGAs about 5%. In our tests on F in ZnO and Al in Si, a cutoff of 620 eV with finer grids moved the meta-GGAs' change of gap, Fermi level and mass by at most 1%. For Al in 54 atoms of Si, a finer k-mesh moved HSE06's by 3%, 1% and under 1%. The array's shape matters. For 147 dopants in two shapes of cell, scaled to one concentration, r²SCAN's change of gap differed by a median of 0.012 eV (28% of it), and for one in ten by over 0.04 eV, or more than its own size. Between two shapes of cell, for 120 donors and acceptors in r²SCAN, the dopant's effect on the Fermi level differed by a median of 0.006 eV (2% of its depth), and for one in ten by over 0.04 eV (9%). Its effect on the mass differed by under 4% of the mass for nine in ten. ", "HSE06, a screened hybrid": {"k_mesh": "3×3×3, through Γ", "spin": "It was run without spin.", "outcome": "Each dopant gives 1 free hole to the host's valence band, or 1.1×10²¹ cm⁻³.", "undoped_gap_eV": 1.119, "gap_change_eV": -0.215, "conduction_edge": {"shift_eV": 0.104, "weight_kept_percent": 96, "on_the_dopant_percent": 1.7}, "valence_edge": {"shift_eV": 0.32, "weight_kept_percent": 92, "on_the_dopant_percent": 10.0}, "free_holes": {"with_the_dopant": {"fermi_level_below_the_valence_edge_eV": 0.357, "fermi_level_below_the_conduction_edge_eV": 1.26, "optical_mass_in_electron_masses": 0.625, "unscreened_plasma_energy_eV": 1.53}, "undoped_in_a_uniform_background": {"gap_change_eV": -0.054, "fermi_level_below_the_valence_edge_eV": 0.509, "absorption_edge's_rise_eV": 0.877, "optical_mass_in_electron_masses": 0.615, "unscreened_plasma_energy_eV": 1.54}, "undoped_with_rigid_bands": {"fermi_level_below_the_valence_edge_eV": 0.481, "absorption_edge's_rise_eV": 0.902, "optical_mass_in_electron_masses": 0.639, "optical_mass_by_axis": {"across c": 1.3, "along c": 0.316}, "unscreened_plasma_energy_eV": 1.51, "states_at_the_fermi_level_per_eV_cm3": 3.9e+21}}, "band_at_the_fermi_surface": {"slope_over_the_undoped_band's": 1.02, "at_each_pair_of_k_points": [1.0, 1.0, 1.02, 1.05], "with_only_the_seven_nearest_put_down_to_the_array": 1.0, "with_the_array's_own_slowing": 0.55, "weight_kept_percent": 59, "on_the_dopant_percent": 22.0, "mostly_in_its_shell": "p", "on_the_replaced_atom_when_undoped_percent": 4.4}, "scattering_potential_for_holes_eV_ang3": 250.0, "dopant's_own_levels": [{"shell": "p", "lies": "in the valence band", "mean_eV": -1.23, "range_eV": [-1.3, -1.04], "filled_percent": 100, "on_the_dopant_percent": 31}], "energies_looked_at_eV": [-1.3, 3.7], "notes": ["The mass with the dopant is rough, and may change much with the cell, since the band keeps only 59% of its weight at the sampled k-points."]}, "r²SCAN, a meta-GGA": {"k_mesh": "6×6×6, shifted off Γ", "spin": "It was run without spin.", "outcome": "Each dopant gives 1 free hole to the host's valence band, or 1.1×10²¹ cm⁻³.", "undoped_gap_eV": 0.81, "gap_change_eV": -0.119, "conduction_edge": {"shift_eV": 0.099, "weight_kept_percent": 96, "on_the_dopant_percent": 1.5}, "valence_edge": {"shift_eV": 0.217, "weight_kept_percent": 93, "on_the_dopant_percent": 9.5}, "free_holes": {"with_the_dopant": {"fermi_level_below_the_valence_edge_eV": 0.34, "fermi_level_below_the_conduction_edge_eV": 1.032, "optical_mass_in_electron_masses": 0.687, "unscreened_plasma_energy_eV": 1.46}, "undoped_in_a_uniform_background": {"gap_change_eV": 0.034, "fermi_level_below_the_valence_edge_eV": 0.462, "absorption_edge's_rise_eV": 0.908, "optical_mass_in_electron_masses": 0.674, "unscreened_plasma_energy_eV": 1.47}, "undoped_with_rigid_bands": {"fermi_level_below_the_valence_edge_eV": 0.465, "absorption_edge's_rise_eV": 0.878, "optical_mass_in_electron_masses": 0.667, "optical_mass_by_axis": {"across c": 1.35, "along c": 0.332}, "unscreened_plasma_energy_eV": 1.48, "states_at_the_fermi_level_per_eV_cm3": 4.1e+21}, "rigid_bands'_change_with_spin_orbit_coupling": {"fermi_level's_depth_eV": 0.014, "optical_mass_percent": 1}}, "band_at_the_fermi_surface": {"slope_over_the_undoped_band's": 0.97, "at_each_pair_of_k_points": [0.93, 0.93, 0.96, 1.02], "with_only_the_seven_nearest_put_down_to_the_array": 0.95, "with_the_array's_own_slowing": 0.57, "weight_kept_percent": 62, "on_the_dopant_percent": 21.0, "mostly_in_its_shell": "p", "on_the_replaced_atom_when_undoped_percent": 4.4}, "scattering_potential_for_holes_eV_ang3": 210.0, "notes": ["The mass with the dopant is rough, and may change much with the cell, since the band keeps only 62% of its weight at the sampled k-points."]}, "TASK, a meta-GGA made for band gaps": {"k_mesh": "6×6×6, shifted off Γ", "spin": "It was run without spin.", "outcome": "Each dopant gives 1 free hole to the host's valence band, or 1.1×10²¹ cm⁻³.", "undoped_gap_eV": 1.485, "gap_change_eV": -0.16, "conduction_edge": {"shift_eV": 0.091, "weight_kept_percent": 94, "on_the_dopant_percent": 1.5}, "valence_edge": {"shift_eV": 0.251, "weight_kept_percent": 91, "on_the_dopant_percent": 11.0, "split_between": [{"shift_eV": -1.059, "weight_percent": 7}, {"shift_eV": 0.251, "weight_percent": 91}]}, "free_holes": {"with_the_dopant": {"fermi_level_below_the_valence_edge_eV": 0.342, "fermi_level_below_the_conduction_edge_eV": 1.667, "optical_mass_in_electron_masses": 0.683, "unscreened_plasma_energy_eV": 1.46}, "undoped_in_a_uniform_background": {"gap_change_eV": 0.036, "fermi_level_below_the_valence_edge_eV": 0.481, "absorption_edge's_rise_eV": 0.912, "optical_mass_in_electron_masses": 0.698, "unscreened_plasma_energy_eV": 1.45}, "undoped_with_rigid_bands": {"fermi_level_below_the_valence_edge_eV": 0.483, "absorption_edge's_rise_eV": 0.879, "optical_mass_in_electron_masses": 0.693, "optical_mass_by_axis": {"across c": 1.32, "along c": 0.355}, "unscreened_plasma_energy_eV": 1.45, "states_at_the_fermi_level_per_eV_cm3": 3.9e+21}}, "band_at_the_fermi_surface": {"slope_over_the_undoped_band's": 1.01, "at_each_pair_of_k_points": [1.01, 1.01, 1.04, 1.01], "with_only_the_seven_nearest_put_down_to_the_array": 0.99, "with_the_array's_own_slowing": 0.53, "weight_kept_percent": 58, "on_the_dopant_percent": 23.0, "mostly_in_its_shell": "p", "on_the_replaced_atom_when_undoped_percent": 4.5}, "scattering_potential_for_holes_eV_ang3": 240.0, "dopant's_own_levels": [{"shell": "p", "lies": "in the valence band", "mean_eV": -1.24, "range_eV": [-1.72, -0.95], "filled_percent": 100, "on_the_dopant_percent": 30}], "energies_looked_at_eV": [-1.5, 3.9], "notes": ["The mass with the dopant is rough, and may change much with the cell, since the band keeps only 58% of its weight at the sampled k-points."]}, "LAK, a meta-GGA made for gaps and bonding": {"k_mesh": "6×6×6, shifted off Γ", "spin": "It was run without spin.", "outcome": "Each dopant gives 1 free hole to the host's valence band, or 1.1×10²¹ cm⁻³.", "undoped_gap_eV": 1.149, "gap_change_eV": -0.133, "conduction_edge": {"shift_eV": 0.099, "weight_kept_percent": 95, "on_the_dopant_percent": 1.5}, "valence_edge": {"shift_eV": 0.232, "weight_kept_percent": 93, "on_the_dopant_percent": 10.0}, "free_holes": {"with_the_dopant": {"fermi_level_below_the_valence_edge_eV": 0.332, "fermi_level_below_the_conduction_edge_eV": 1.348, "optical_mass_in_electron_masses": 0.694, "unscreened_plasma_energy_eV": 1.45}, "undoped_in_a_uniform_background": {"gap_change_eV": 0.022, "fermi_level_below_the_valence_edge_eV": 0.461, "absorption_edge's_rise_eV": 0.883, "optical_mass_in_electron_masses": 0.679, "unscreened_plasma_energy_eV": 1.47}, "undoped_with_rigid_bands": {"fermi_level_below_the_valence_edge_eV": 0.462, "absorption_edge's_rise_eV": 0.862, "optical_mass_in_electron_masses": 0.676, "optical_mass_by_axis": {"across c": 1.38, "along c": 0.334}, "unscreened_plasma_energy_eV": 1.47, "states_at_the_fermi_level_per_eV_cm3": 4.1e+21}}, "band_at_the_fermi_surface": {"slope_over_the_undoped_band's": 0.97, "at_each_pair_of_k_points": [0.94, 0.94, 0.97, 1.01], "with_only_the_seven_nearest_put_down_to_the_array": 0.95, "with_the_array's_own_slowing": 0.54, "weight_kept_percent": 60, "on_the_dopant_percent": 22.0, "mostly_in_its_shell": "p", "on_the_replaced_atom_when_undoped_percent": 4.4}, "scattering_potential_for_holes_eV_ang3": 220.0, "notes": ["The mass with the dopant is rough, and may change much with the cell, since the band keeps only 60% of its weight at the sampled k-points."]}}, "run_times": ["PBEsol relaxation of a doped cell in VASP, 12 runs (64 atoms): 344 to 874 s each on 8 vCPUs (AMD EPYC).", "r²SCAN+rVV10 relaxation of a doped cell in VASP, 3 runs (64 atoms): 1,170 to 6,111 s each on 32 vCPUs (AMD EPYC, Intel Xeon).", "r²SCAN+rVV10 relaxation of a doped cell in VASP, 2 runs (32 atoms): 726 to 791 s each on 16 vCPUs (AMD EPYC, Intel Xeon).", "r²SCAN bands of the doped cell in VASP (32 atoms): 574 s on 32 vCPUs (Intel Xeon).", "r²SCAN+rVV10 stress of the doped cell in VASP (32 atoms): 1,361 s on 16 vCPUs (AMD EPYC).", "r²SCAN+rVV10 stress of the undoped cell in VASP (32 atoms): 882 s on 32 vCPUs (AMD EPYC).", "r²SCAN bands of the undoped cell in VASP (32 atoms): 695 s on 32 vCPUs (Intel Xeon).", "r²SCAN bands of the undoped cell with carriers in a uniform background in VASP (32 atoms): 945 s on 32 vCPUs (AMD EPYC).", "TASK bands of the doped cell in VASP (32 atoms): 562 s on 32 vCPUs (AMD EPYC).", "TASK bands of the undoped cell in VASP (32 atoms): 623 s on 32 vCPUs (AMD EPYC).", "TASK bands of the undoped cell with carriers in a uniform background in VASP (32 atoms): 657 s on 32 vCPUs (AMD EPYC).", "LAK bands of the doped cell in VASP (32 atoms): 707 s on 32 vCPUs (AMD EPYC).", "LAK bands of the undoped cell in VASP (32 atoms): 558 s on 32 vCPUs (AMD EPYC).", "LAK bands of the undoped cell with carriers in a uniform background in VASP (32 atoms): 474 s on 32 vCPUs (AMD EPYC).", "HSE06 bands of the doped cell in VASP (32 atoms): 7,029 s on 32 vCPUs (AMD EPYC).", "HSE06 bands of the undoped cell in VASP (32 atoms): 9,069 s on 32 vCPUs (AMD EPYC).", "HSE06 bands of the undoped cell with carriers in a uniform background in VASP (32 atoms): 6,902 s on 32 vCPUs (AMD EPYC)."]}